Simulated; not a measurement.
{"material": "amorphous Ta₄₀Si₃₉Hf₂₁ oxide", "nominal_atomic_percent": {"Hf": 6.56, "O": 68.75, "Si": 12.19, "Ta": 12.5}, "how_its_cells_were_made": "The learned potential PET-MAD-S 1.6 cooled 6 melts of about 99 atoms (starting temperature 4300 to 4500 K) at 95 to 99 K/ps, with its pressure corrected to DFT's, to 45% of their starting temperature, and then to 300 K in a few ps. VASP, in r²SCAN+rVV10 without spin, then relaxed each glass's atoms and volume at 0 K. Springs kept the hot anions from pairing. So fast a quench leaves more disorder than a real glass has, and the composition may really crystallise or unmix.", "cell": "Number 1 of 6. One cell's values scatter about the glass's.", "atoms_in_the_cell": {"Hf": 7, "O": 68, "Si": 12, "Ta": 12}, "structure": {"method": "A learned potential's quench, last relaxed in r²SCAN+rVV10 by our DFT code.", "cubic_cell_side_angstrom": 11.337, "positions_angstrom": {"Hf": [[4.08, 8.39, 5.3], [8.95, 5.97, 1.82], [3.82, 5.15, 4.47], [8.44, 2.78, 3.03], [6.61, 10.78, 6.43], [0.25, 3.56, 8.79], [0.77, 6.27, 4.48]], "O": [[6.29, 4.48, 8.22], [0.48, 2.01, 5.38], [0.25, 5.47, 9.28], [6.19, 8.97, 5.36], [5.7, 0.43, 2.33], [2.07, 7.83, 8.35], [8.34, 0.12, 5.68], [7.95, 1.31, 10.14], [10.99, 10.12, 5.21], [3.3, 0.74, 10.59], [1.28, 11.18, 0.59], [0.79, 2.33, 2.24], [10.05, 1.19, 0.62], [3.83, 10.19, 0.99], [2.12, 2.77, 7.38], [7.29, 4.58, 5.86], [2.74, 3.14, 4.68], [3.58, 1.86, 2.12], [10.42, 3.08, 7.3], [3.76, 3.85, 9.77], [10.24, 5.97, 3.64], [7.9, 7.02, 4.68], [6.97, 6.43, 1.78], [2.8, 6.77, 10.61], [5.53, 2.0, 9.52], [5.36, 0.84, 5.94], [10.02, 5.91, 0.13], [2.67, 0.67, 5.67], [0.83, 8.17, 3.59], [9.77, 1.2, 3.37], [4.4, 9.99, 6.62], [0.25, 7.31, 6.36], [0.35, 4.65, 5.61], [3.32, 9.46, 3.95], [1.42, 2.31, 9.81], [9.59, 7.16, 9.19], [5.64, 8.66, 2.2], [4.46, 4.0, 2.97], [3.69, 0.73, 8.02], [9.55, 3.41, 4.84], [2.0, 5.14, 3.37], [2.03, 9.24, 6.15], [2.42, 9.49, 10.29], [8.23, 8.57, 6.83], [0.42, 7.76, 10.52], [2.51, 4.2, 0.91], [11.13, 9.1, 7.87], [7.69, 4.04, 10.63], [8.39, 9.63, 3.67], [6.72, 11.17, 8.31], [4.35, 6.39, 1.53], [8.0, 4.75, 3.3], [7.35, 2.22, 1.35], [9.3, 7.91, 1.81], [10.24, 10.33, 2.26], [10.17, 3.16, 10.03], [6.57, 2.56, 3.7], [5.24, 3.6, 0.56], [5.38, 5.71, 10.41], [9.44, 6.07, 6.63], [6.18, 6.77, 6.74], [4.65, 4.7, 6.18], [5.07, 6.8, 3.94], [5.92, 11.01, 10.79], [2.79, 6.79, 5.28], [7.73, 10.03, 1.16], [9.38, 3.73, 1.48], [1.13, 11.25, 3.28]], "Si": [[6.53, 0.67, 9.68], [1.93, 7.99, 9.98], [2.73, 10.73, 11.3], [6.08, 5.1, 6.77], [8.88, 9.4, 2.09], [2.05, 2.2, 5.83], [3.97, 0.23, 6.54], [10.75, 6.51, 10.21], [10.87, 3.27, 5.78], [5.62, 7.05, 2.36], [1.13, 8.43, 7.2], [7.14, 7.76, 5.86]], "Ta": [[2.41, 3.25, 2.53], [3.17, 2.08, 9.27], [9.55, 10.94, 4.38], [1.42, 9.74, 4.28], [3.8, 5.38, 0.05], [0.05, 0.6, 1.76], [5.97, 3.93, 10.01], [9.83, 7.7, 7.45], [5.77, 10.32, 1.23], [8.78, 5.31, 4.94], [5.5, 2.45, 2.16], [8.89, 2.59, 11.24]]}}, "density": {"method": "The volume that VASP's r²SCAN+rVV10 gave after the learned potential's quench.", "known_error": "It was 4% from the measured density (root mean square) in 45 oxide glasses and dense films.", "g_per_cm3": 5.52}, "thermal_conductivity": {"method": "Calculated by the harmonic theory of Allen and Feldman, in r²SCAN+rVV10 without spin, by our plane-wave PAW DFT code. That relaxed the cell's atoms again at its volume, to 0.003 eV/Å, and found its force constants by perturbation theory, at 500 eV and Γ. They were interpolated to 4×4×4 wavevectors, with the long-ranged forces of the Born charges. A mode's diffusivity sums its couplings to the others by the heat flux, and we gave that sum's delta function a Gaussian's standard deviation of 1.3 meV, which is four spacings of the lower half of the modes. The modes have Bose–Einstein statistics, and the structure is frozen at every temperature. Anharmonicity, the long free paths of sound waves, any electrons' heat and a film's interfaces are left out.", "known_error": "It usually reads low, and it failed its check on films. For about 55 bulk oxide glasses at room temperature, it gave a median 0.8 of the measured value, and 0.65 to 1.1 for eight in ten. About a quarter of those were measured as diffusivities, which we multiplied by our own heat capacities. For 19 oxide and nitride films the median was 0.8 too, but that range was 0.5 to 1.6, and it predicted the changes between one laboratory's films no better than assuming none. In–Zn and In–Ga–Zn oxides read 0.45 to 0.75, and no oxide of Hf or Zr could be checked. Other temperatures are nearly unchecked, and the cold values can be much lower still, as Si₃N₄'s was at 100 K.", "at_300_k_w_per_m_k": 0.541, "along_x_y_and_z_at_300_k_w_per_m_k": [0.593, 0.543, 0.486], "by_temperature_w_per_m_k": {"100 K": 0.291, "150 K": 0.383, "200 K": 0.449, "250 K": 0.501, "300 K": 0.541, "400 K": 0.597, "500 K": 0.633, "600 K": 0.656}}, "dielectric_response": {"method": "Perturbation theory in r²SCAN+rVV10 by our DFT code, on a shifted 2×2×2 mesh, with the ions' part from the harmonic modes at Γ. One soft mode can dominate that part in a cell.", "known_error": "These weren't themselves checked against measurements. In 356 oxide cells both constants were a median 2% above those of a method in VASP, whose static constant erred by about 25% against measured oxides. That one was 1.6 to 1.8 times too high for five of nine films with much La or Zr, and only 0.4 to 0.6 of the four highest measured constants, those of Nb₂O₅, SrTa₂O₆, LaLuO₃ and a bismuth borate.", "electronic_dielectric_constant": 3.21, "static_dielectric_constant": 10.5, "mean_born_charges_e": {"Hf": 4.7, "O": -2.11, "Si": 3.68, "Ta": 5.55}}, "run_times": ["r²SCAN+rVV10 relaxation, perturbation theory with a field and Allen–Feldman sums in our DFT code (99 atoms): 604 s on 16 vCPUs (AMD EPYC)."]}